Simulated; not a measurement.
{"formula": "Cd2OS", "space_group": "Cmc2_1", "property": "large polarons", "method": {"name": "r²SCAN, by Fröhlich's model and Feynman's solution of it, from the band masses, the Born charges and the vibrations at Γ", "program": "dft", "known_error": "In our tests on six simple semiconductors and halides, the electrons' coupling lay within 20% of the value that follows from measurements in five (listed by Devreese, arXiv:cond-mat/0004497) and was half of it in CuCl (whose measured phonon we took from memory), and holes, edges of d or f bands and compounds of Pb, Bi or Po weren't tested."}, "notes": ["Masses are in electron masses, at the polar phonons' energy from each band edge, and α is the Fröhlich coupling. The model leaves out short-range forces, which can trap a carrier whatever its α.", "Here k is in the reciprocal vectors of the cell that is given.", "The remaining notes are on the crystal's structure and ground state.", "The gap of an oxide of Zn, Cd, In or tetravalent Sn in r²SCAN is often half the real one."], "caution": "Some of these results are doubtful; see the notes after them.", "values": {"electron_frohlich_coupling": 0.53, "electron_polaron_binding_meV": 22, "electron_polaron_mass_m_e": 0.13, "hole_frohlich_coupling": 1.71, "hole_polaron_binding_meV": 72, "hole_polaron_mass_m_e": 1.3, "mean_longitudinal_polar_phonon_meV": 41}, "structure": {"cell": {"a": 3.66, "b": 13.643, "c": 6.087}, "sites": [["Cd", "4a", 0, 0.0644, 0], ["Cd", "4a", 0, 0.3306, 0.0594], ["O", "4a", 0, 0.0795, 0.6419], ["S", "4a", 0, 0.3188, 0.6351]], "relaxed_in": "r²SCAN", "starting_structure": "a calculated one from the Open Quantum Materials Database"}, "ground_state": {"method": "r²SCAN", "program": "dft", "energy_above_hull_meV_per_atom": 94, "magnetic_order": "none"}, "notes_on_the_results": {"notes": ["ε∞ is 6.38 and ε₀ is 13.5, and 1/ε∞ − 1/ε₀, as a mean over directions, is 0.0825. The longitudinal polar modes that screen most lie between 29 and 61 meV.", "Electrons, at Γ: the conductivity mass is 0.12, and α uses ⟨√m⟩² = 0.12. Summed over the polar modes, α is 0.53, and with a mean phonon of 41 meV the length √(ħ/2mω) is 27.8 Å. The polaron is bound by 21.8 meV, and its mass is 0.13.", "Holes, at a point near k = (0, 0.78, 0): the conductivity mass is 0.74, and α uses ⟨√m⟩² = 1.3. Summed over the polar modes, α is 1.71, and with a mean phonon of 41 meV the length √(ħ/2mω) is 8.6 Å. The polaron is bound by 72.0 meV, and its mass is 1.3. With the band's anisotropy, the coupling is taken to add to the polaron's mass as α = 2.75 would in a round band. By direction and band, the masses run from about 0.28 to 6.4 or more, so one mass stands for them only roughly.", "With so narrow a calculated gap, ε∞ and a light band's mass can be far off, and the polarons' values with them.", "The remaining notes are on the crystal's structure and ground state.", "Another structure of this formula, one from Alexandria in space group I-42d, lies 22 meV per atom below the crystal."]}, "run_times": {"this_property": ["r²SCAN DFPT Γ-point phonons, permittivity and Born charges with their ground state (8 atoms, 240 k-points, further k-points of its own for the field's response): 2.1 min on 16 vCPUs (Intel Xeon).", "r²SCAN single point with band energies, 3 runs (8 atoms, 160 k-points): from 11 s (bands at 56 k-points) to 16 s (bands at 1 k-point) on 4 vCPUs, summing to 41 s.", "Together these used 37 vCPU-minutes."]}}